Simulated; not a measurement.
{"material": "amorphous SiO₂/largely crystalline HfO₂ with an oxide layer of 75% Po and 25% Lu", "family": "dipole layers between amorphous silica and largely crystalline hafnia", "design": {"dopant": "Lu", "codopant": "Po", "share": 75}, "added_cations_1e14_per_cm2": {"Lu": 1.81, "Po": 5.44}, "method": "Learned potentials made this structure. NEP89 quenched the two films, and PET-MAD relaxed them, and then, with every mass set to 25 u, melted the middle of the stack at 5000 K, held it at 3200 K for 4.5 ps, cooled it to 1400 K in 9 ps and then to 100 K, and relaxed it. r²SCAN at 500 eV (PAW, Γ point, dipole correction) then relaxed it for up to 12 steps, towards 0.12 eV/Å. Atoms tagged 0 stayed where the potentials put them, and those tagged 2 moved as one body. The undoped stacks' and crystalline oxides' values were calculated beforehand in the DFT code, with the same PAW files. A threshold shift is the vacuum step of a blank, which is the same stack with a layer of HfO₂, less this stack's.", "check_against_measurements": "This method missed its check: for six elements, differences between mean shifts were 0.32 V off, where 0.25 was allowed and predicting no change gives 0.44. That supports a large change's direction, and not its size. The other quantities are unchecked. No measured shift was compared for Lu. No measured shift was compared for Po.", "limits": "There is no silicon channel, gate metal or fixed charge, and the layer was put at the interface by hand. The potentials have no explicit long-range electrostatics. PET-MAD's energies favour large dipoles more than r²SCAN's do, so it probably exaggerates differences between layers. The slab's free faces can set its gap. The melt's height is fixed by an assumed volume for each oxide, which the added thickness mostly repeats.", "note": "This is one small glass. Its step scatters from glass to glass by 0.6 to 1.2 V, depending on the layer, so only the mean of many is a prediction. A state's shares are as the DFT code divides it among the atoms, and another division would give other shares.", "zero_of_the_shifts": "The blank only adds HfO₂ to HfO₂, which should shift nothing, yet its vacuum step lies 0.26 ± 0.05 V from that of the stack with no layer, for an unknown cause. So the zero of these shifts is unsure by about that much, and those from the blank were mostly more negative than the measured ones.", "threshold_shift_of_all_cells_V": {"mean": -0.796, "standard_error": 0.071, "cells": 125, "mean_from_the_stack_with_no_layer": -0.527}, "r2SCAN": {"vacuum_step_hafnia_less_silica_eV": -0.788, "slab_gap_eV": 2.579, "highest_filled_state_shares": {"O": 0.95, "Si": 0.0, "Hf": 0.05, "Lu": 0.0, "Po": 0.0}, "lowest_empty_state_shares": {"O": 0.49, "Si": 0.01, "Hf": 0.02, "Lu": 0.01, "Po": 0.47}, "threshold_shift_V": -0.21, "largest_force_left_eV_per_angstrom": 0.493, "dopants": {"Lu": {"effective_coordination_number": 4.86, "oxygen_bond_angstrom": 2.224, "share_of_its_oxygens_on_Si": 0.0, "share_of_its_oxygens_on_Hf": 0.8}, "Po": {"effective_coordination_number": 3.77, "oxygen_bond_angstrom": 2.075, "share_of_its_oxygens_on_Si": 0.57, "share_of_its_oxygens_on_Hf": 0.29}}, "Si_O_Si_bridges": 41, "oxygens_on_one_Si": 14, "O_O_bonds": 0}, "structure_from_the_learned_potentials": {"cell_angstrom": [10.5, 10.5, 30.0], "elements": "O O Si Si Si Si O Si O O O Si O O O O O O O O Si Si Si Si O O O O O O O Si O O O O O O Si O Si O O O Si Si Si Si O O Si Si Si O O O Si O O O O O O Si Si Si O O O O O O Hf O O O Hf O Hf O O Hf Hf O Hf O O O O Hf O Hf Hf O O O O O O O O O O O O O O O O Hf O O Hf Hf O Hf O O O O Hf Hf Hf O Hf Hf Hf Hf O O O O O O Hf O O O O Hf Hf O O Hf O O Lu O Po O Po Po O Lu O O O O O O Po O O Po O O Po", "tags": "01000011111001110101001001000010001001101101101111101111101100010011000011211122222122212221112211222121211111121222211212121221121122211211212111111111111111111111111", "positions_angstrom": [[1.488, 1.186, 7.207], [3.592, 1.228, 10.386], [5.208, 3.607, 6.551], [2.001, 6.512, 8.772], [0.108, 1.765, 7.902], [2.524, 10.424, 6.981], [4.108, 2.878, 14.946], [6.119, 5.256, 14.066], [4.829, 5.582, 10.305], [4.872, 1.898, 12.555], [4.901, 5.523, 15.105], [10.142, 4.735, 8.202], [2.964, 9.984, 8.5], [6.719, 7.544, 10.463], [5.363, 9.646, 10.126], [4.718, 8.345, 18.518], [0.076, 7.246, 5.408], [1.824, 7.835, 12.763], [6.92, 10.474, 6.42], [7.526, 5.629, 14.819], [5.449, 0.636, 6.754], [6.545, 5.991, 6.693], [5.332, 2.402, 14.027], [3.738, 6.014, 6.416], [5.057, 3.62, 8.168], [6.696, 3.901, 10.186], [7.717, 6.801, 5.937], [5.443, 2.107, 6.074], [2.614, 6.814, 5.584], [1.752, 9.341, 6.05], [2.18, 7.095, 10.245], [5.653, 4.68, 9.231], [9.348, 0.839, 7.392], [1.266, 7.563, 7.776], [0.012, 6.466, 11.54], [9.539, 5.99, 7.381], [3.376, 6.123, 8.001], [4.37, 7.752, 11.678], [8.23, 3.981, 10.662], [9.103, 8.836, 6.523], [5.529, 6.712, 11.254], [0.25, 1.739, 9.516], [10.342, 3.314, 7.421], [8.436, 4.963, 11.947], [6.804, 10.169, 14.042], [9.23, 7.217, 6.337], [3.535, 1.19, 12.017], [1.633, 6.62, 11.694], [6.334, 3.664, 13.808], [9.123, 4.495, 9.421], [10.181, 1.997, 11.026], [4.172, 0.146, 9.379], [4.455, 8.937, 12.751], [5.938, 9.6, 12.818], [10.349, 5.24, 13.912], [2.348, 5.271, 12.246], [9.473, 5.954, 12.722], [7.96, 9.428, 8.617], [2.246, 1.916, 12.567], [7.99, 9.738, 11.098], [6.523, 4.466, 6.125], [3.907, 4.44, 5.988], [3.986, 0.092, 6.234], [6.951, 9.117, 9.983], [1.427, 7.761, 6.159], [8.323, 10.082, 7.19], [3.422, 10.126, 12.434], [4.197, 8.302, 14.238], [5.176, 6.732, 6.226], [1.083, 5.178, 8.812], [6.45, 5.825, 8.344], [5.37, 0.556, 8.373], [7.304, 9.18, 20.562], [4.018, 0.508, 19.137], [7.454, 4.276, 22.77], [4.126, 5.672, 18.264], [5.815, 6.496, 19.227], [2.372, 0.054, 21.018], [7.454, 8.057, 24.149], [0.459, 6.81, 22.567], [3.954, 4.282, 22.779], [5.704, 5.392, 23.053], [3.952, 8.06, 24.155], [5.691, 10.43, 21.007], [5.704, 0.148, 23.062], [0.454, 4.281, 22.779], [9.204, 1.511, 24.542], [0.809, 8.9, 14.967], [2.203, 1.516, 24.549], [3.954, 2.812, 24.173], [5.704, 1.513, 24.539], [9.113, 6.174, 19.126], [0.513, 3.877, 20.572], [5.528, 0.095, 16.935], [2.204, 9.208, 24.586], [2.204, 3.96, 24.592], [8.808, 7.36, 13.282], [9.199, 10.117, 20.946], [9.2, 3.956, 24.591], [0.457, 9.535, 22.769], [3.946, 1.562, 22.586], [5.872, 5.226, 20.876], [2.202, 6.765, 24.532], [10.382, 0.666, 11.898], [7.452, 1.558, 22.584], [1.95, 5.278, 20.91], [6.712, 9.035, 15.187], [7.706, 7.603, 19.372], [5.409, 2.612, 20.243], [5.779, 1.403, 18.405], [1.005, 7.766, 17.492], [3.942, 6.811, 22.569], [7.229, 3.726, 20.36], [0.456, 8.058, 24.154], [5.706, 9.204, 24.581], [2.204, 0.154, 23.067], [7.454, 9.531, 22.763], [6.486, 7.204, 16.991], [10.374, 7.497, 19.898], [3.952, 9.535, 22.769], [5.12, 8.778, 16.578], [0.454, 2.811, 24.174], [3.568, 1.84, 20.545], [9.205, 6.761, 24.521], [0.64, 9.159, 20.547], [9.204, 5.392, 23.053], [2.204, 5.398, 23.058], [4.098, 9.208, 20.264], [2.401, 8.135, 20.153], [5.707, 3.958, 24.592], [7.453, 10.433, 19.006], [9.525, 10.257, 16.533], [5.702, 6.764, 24.52], [0.456, 1.563, 22.586], [7.454, 2.809, 24.17], [1.957, 2.706, 19.947], [9.358, 2.558, 20.461], [9.203, 9.201, 24.579], [6.311, 1.146, 14.526], [9.117, 1.117, 19.153], [9.205, 0.148, 23.062], [2.11, 4.684, 16.471], [7.452, 6.804, 22.565], [4.064, 4.343, 16.525], [0.31, 10.332, 18.974], [3.106, 8.784, 16.322], [0.104, 4.277, 16.661], [8.422, 10.363, 13.737], [1.479, 3.686, 13.34], [4.975, 2.922, 17.494], [8.166, 7.282, 15.791], [1.14, 9.675, 16.959], [9.119, 5.068, 20.872], [2.108, 6.345, 19.018], [0.338, 4.871, 18.785], [5.613, 7.929, 20.745], [8.618, 2.431, 10.958], [7.332, 5.07, 18.869], [0.067, 2.619, 15.002], [5.996, 6.06, 12.668], [9.01, 1.535, 15.711], [0.311, 3.351, 11.722], [9.804, 2.322, 17.475], [9.552, 9.313, 12.324], [7.505, 2.416, 18.757], [9.236, 5.929, 17.028], [2.291, 7.5, 14.794]]}, "structure_after_r2SCAN": {"cell_angstrom": [10.5, 10.5, 30.0], "elements": "O O Si Si Si Si O Si O O O Si O O O O O O O O Si Si Si Si O O O O O O O Si O O O O O O Si O Si O O O Si Si Si Si O O Si Si Si O O O Si O O O O O O Si Si Si O O O O O O Hf O O O Hf O Hf O O Hf Hf O Hf O O O O Hf O Hf Hf O O O O O O O O O O O O O O O O Hf O O Hf Hf O Hf O O O O Hf Hf Hf O Hf Hf Hf Hf O O O O O O Hf O O O O Hf Hf O O Hf O O Lu O Po O Po Po O Lu O O O O O O Po O O Po O O Po", "tags": "01000011111001110101001001000010001001101101101111101111101100010011000011211122222122212221112211222121211111121222211212121221121122211211212111111111111111111111111", "positions_angstrom": [[1.488, 1.186, 7.207], [3.594, 1.275, 10.336], [5.208, 3.607, 6.551], [2.001, 6.512, 8.772], [0.108, 1.765, 7.902], [2.524, 10.424, 6.981], [3.995, 2.931, 14.901], [6.018, 5.291, 14.06], [4.814, 5.59, 10.294], [4.826, 1.925, 12.534], [4.77, 5.581, 15.066], [10.142, 4.735, 8.202], [2.964, 9.984, 8.5], [6.688, 7.55, 10.451], [5.342, 9.647, 10.128], [4.729, 8.478, 18.56], [0.076, 7.246, 5.408], [1.797, 7.846, 12.734], [6.92, 10.474, 6.42], [7.41, 5.667, 14.827], [5.449, 0.636, 6.754], [6.545, 5.991, 6.693], [5.239, 2.444, 14.013], [3.738, 6.014, 6.416], [5.057, 3.62, 8.168], [6.689, 3.91, 10.19], [7.717, 6.801, 5.937], [5.443, 2.107, 6.074], [2.614, 6.814, 5.584], [1.752, 9.341, 6.05], [2.175, 7.08, 10.248], [5.653, 4.68, 9.231], [9.348, 0.839, 7.392], [1.266, 7.563, 7.776], [-0.019, 6.476, 11.53], [9.539, 5.99, 7.381], [3.376, 6.123, 8.001], [4.337, 7.767, 11.7], [8.223, 3.986, 10.662], [9.103, 8.836, 6.523], [5.492, 6.732, 11.245], [0.236, 1.74, 9.518], [10.342, 3.314, 7.421], [8.41, 4.97, 11.948], [6.721, 10.216, 14.054], [9.23, 7.217, 6.337], [3.494, 1.238, 11.962], [1.6, 6.621, 11.69], [6.24, 3.704, 13.809], [9.123, 4.495, 9.425], [10.158, 2.003, 11.023], [4.172, 0.146, 9.379], [4.386, 8.992, 12.731], [5.876, 9.626, 12.827], [10.316, 5.274, 13.91], [2.299, 5.276, 12.289], [9.436, 5.978, 12.714], [7.96, 9.428, 8.617], [2.225, 1.989, 12.516], [7.968, 9.727, 11.084], [6.523, 4.466, 6.125], [3.907, 4.44, 5.988], [3.986, 0.092, 6.234], [6.931, 9.119, 9.966], [1.427, 7.761, 6.159], [8.323, 10.082, 7.19], [3.368, 10.168, 12.344], [4.069, 8.46, 14.256], [5.176, 6.732, 6.226], [1.083, 5.178, 8.812], [6.45, 5.825, 8.344], [5.37, 0.556, 8.373], [7.098, 9.237, 20.548], [3.812, 0.568, 19.122], [7.251, 4.372, 22.745], [3.985, 5.757, 18.212], [5.661, 6.558, 19.256], [2.172, 0.094, 20.994], [7.252, 8.153, 24.124], [0.256, 6.906, 22.543], [3.752, 4.377, 22.755], [5.502, 5.488, 23.028], [3.75, 8.156, 24.13], [5.513, 10.53, 20.955], [5.502, 0.244, 23.037], [0.252, 4.376, 22.754], [9.001, 1.607, 24.517], [0.974, 9.028, 14.89], [2.001, 1.612, 24.524], [3.751, 2.908, 24.148], [5.502, 1.609, 24.515], [8.94, 6.221, 19.125], [0.322, 3.944, 20.593], [5.278, 0.184, 16.875], [2.002, 9.304, 24.561], [2.001, 4.056, 24.568], [8.77, 7.38, 13.27], [9.005, 10.208, 20.913], [8.998, 4.052, 24.566], [0.254, 9.63, 22.745], [3.744, 1.658, 22.561], [5.669, 5.286, 20.868], [2.0, 6.861, 24.508], [10.362, 0.675, 11.904], [7.25, 1.654, 22.559], [1.752, 5.368, 20.865], [6.661, 9.12, 15.23], [7.526, 7.642, 19.394], [5.191, 2.696, 20.212], [5.592, 1.417, 18.405], [0.649, 7.698, 17.344], [3.74, 6.906, 22.544], [7.018, 3.774, 20.364], [0.253, 8.154, 24.129], [5.504, 9.3, 24.556], [2.002, 0.25, 23.042], [7.252, 9.627, 22.738], [6.388, 7.236, 16.968], [10.204, 7.56, 19.862], [3.75, 9.631, 22.745], [5.03, 8.813, 16.602], [0.251, 2.907, 24.149], [3.37, 1.906, 20.524], [9.003, 6.857, 24.496], [0.457, 9.229, 20.514], [9.002, 5.488, 23.028], [2.001, 5.494, 23.033], [3.92, 9.272, 20.269], [2.208, 8.264, 19.893], [5.505, 4.053, 24.567], [7.287, 10.451, 18.944], [9.606, 10.207, 16.305], [5.5, 6.86, 24.495], [0.253, 1.659, 22.562], [7.251, 2.905, 24.145], [1.754, 2.766, 19.941], [9.167, 2.637, 20.48], [9.0, 9.297, 24.554], [6.231, 1.199, 14.517], [8.927, 1.166, 19.21], [9.003, 0.244, 23.038], [1.981, 4.694, 16.433], [7.25, 6.9, 22.541], [3.945, 4.403, 16.527], [0.105, 10.355, 18.912], [3.028, 8.422, 16.498], [-0.037, 4.295, 16.659], [8.333, 10.396, 13.701], [1.405, 3.7, 13.338], [4.812, 2.967, 17.485], [8.049, 7.262, 15.801], [1.078, 9.58, 16.964], [8.952, 5.152, 20.86], [1.909, 6.371, 18.948], [0.153, 4.889, 18.76], [5.423, 7.996, 20.799], [8.591, 2.428, 10.957], [7.147, 5.114, 18.876], [-0.056, 2.63, 14.991], [5.954, 6.084, 12.656], [8.969, 1.495, 15.731], [0.267, 3.369, 11.71], [9.646, 2.282, 17.473], [9.478, 9.352, 12.34], [7.319, 2.443, 18.785], [9.034, 5.904, 17.017], [2.273, 7.491, 14.735]]}, "run_times": ["melt and quench of 2 cells with the learned potential PET-MAD, 64 runs (167 atoms): 2,198 to 5,566 s each on 4 vCPUs (AMD EPYC, Intel Xeon).", "r²SCAN relaxation, 126 runs (167 atoms): 464 to 2,508 s each on 16 vCPUs (AMD EPYC, Intel Xeon).", "HSE06 single point, 4 runs (167 atoms): 649 to 1,400 s each on 16 vCPUs (AMD EPYC, Intel Xeon)."]}